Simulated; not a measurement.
{"formula": "Ba", "space_group": "Cmcm", "property": "phonon-limited electrical resistivity", "method": {"name": "An attempt at harmonic phonons and their coupling to the electrons by linear response in r²SCAN, without spin–orbit coupling", "program": "dft", "known_error": "In our tests, several metals that have been made had an imaginary phonon in PBEsol, and of the 48 that didn't, three had one in r²SCAN."}, "values": {"resistivity_300K_microohm_cm": null}, "structure": {"cell": {"a": 4.419, "b": 8.012, "c": 7.467}, "sites": [["Ba", "4c", 0, 0.1491, 0.25]], "relaxed_in": "r²SCAN", "starting_structure": "a calculated one from the Materials Project"}, "ground_state": {"method": "r²SCAN", "program": "dft", "energy_above_hull_meV_per_atom": 32, "magnetic_order": "none"}, "notes_on_the_results": {"notes": ["No value is given. In r²SCAN it has an imaginary harmonic phonon, of 0.7i meV at q = (0, 0.5, 0) in the reciprocal axes of the cell that is given, which is small enough to be an error of the meshes or the functional. In that phonon, Ba has 100% of the atoms' mean square displacement. That displacement is 100% along a. Of the mean square motion between Ba and its nearest neighbours (Ba), 14% is along the bonds and the rest across them. The interpolated phonons have a larger imaginary one, of 1.6i meV, which may be a real instability or the interpolation's fault. There were 2 runs, in which the phonons' mesh, the k-points and the Fermi surface's mesh stood for supercells of the following widths. At 12, 35 and 116 Å, a calculated phonon was imaginary, at 0.7i meV. At 12, 46 and 116 Å, the same happened.", "The remaining notes are on the crystal's structure and ground state.", "The crystal lies 32 meV per atom above another structure of this formula, one from the Materials Project in space group Im-3m."]}, "run_times": {"this_property": ["r²SCAN single point (2 atoms, 75 k-points): 5 s on 4 vCPUs (Intel Xeon).", "r²SCAN relaxation (2 atoms, 847 k-points, 2 steps): 9 s on 4 vCPUs (Intel Xeon).", "r²SCAN relaxation (2 atoms, 1,680 k-points, 2 steps): 13 s on 16 vCPUs (Intel Xeon).", "r²SCAN DFPT electron–phonon coupling with its ground state, Boltzmann resistivity and Eliashberg equations, completed despite an imaginary phonon, 2 runs (2 atoms, 16-point q-mesh, 16,000-point fine k- and q-mesh): 16 min (432 k-points) and 16 min (1,024 k-points) on 16 vCPUs (Intel Xeon).", "Together these used 8.4 vCPU-hours."]}}